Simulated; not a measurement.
{"formula": "V2Ni3Si", "space_group": "R-3m", "property": "orbital make-up of the electronic states", "method": {"name": "r²SCAN, with Löwdin's projections of the states", "program": "our DFT code", "known_error": "In our tests on 61 crystals, our DFT code and VASP agreed within 0.05 eV on a centre and 1 point on a share nine times in ten, but another choice of orbitals often changes a share by 10 to 60% of itself, and typically moves a centre by 0.1 eV, or by 0.3 for an early metal's d and 0.7 for a metal's p."}, "notes": ["Our DFT code projects the states on free atoms' orbitals, made orthogonal by Löwdin's method, and our own script averages over energy, so counts and shares are approximate.", "A shell's centre is the mean energy of the middle 80% of its filled states, over all its element's atoms, and its marks are the means around their 10% and 90% points. Its count includes its share of the bonds, so a formally empty shell has one too.", "Energies are from the Fermi level, and states are counted down to −12 eV, or −17 for V 3d and Si 3p. A shell may have gaps between its marks, so its centre is a mean and needn't be a level. Weight in a distant band can pull a mark far out, and the centre too.", "Densities of states are of both spins, and are converged to about 5%, except beside narrow peaks and in dips. Those at the Fermi level are averaged over about 0.1 eV, so beside a steep edge they take in its tail.", "The rest of the states lies in shells that aren't named, such as most elements' outer s, or in no orbital, as between the atoms. Most metals' empty p shells aren't projected on, so their neighbours' counts and shares take in part of that weight.", "The remaining notes are on the crystal's structure and ground state.", "r²SCAN can give a metal moments that are too large, or that the real one lacks, and can choose the wrong order.", "r²SCAN's large moments on V made several metals' volumes over 5% too large in our tests."], "values": {"filled_shells": {"V 3d": {"electrons_per_atom": 3.9, "centre_eV": -1.74, "lower_mark_eV": -4.3, "upper_mark_eV": -0.3}, "Ni 3d": {"electrons_per_atom": 8.8, "centre_eV": -2.56, "lower_mark_eV": -4.3, "upper_mark_eV": -1.0}, "Si 3p": {"electrons_per_atom": 3.2, "centre_eV": -4.65, "lower_mark_eV": -6.7, "upper_mark_eV": -1.5}}, "states_at_the_fermi_level_per_eV_per_atom": 0.95, "mean_states_per_eV_per_atom_in_ranges_from_the_fermi_level": {"−1.5 to 0 eV": 1.26, "−0.3 to 0 eV": 1.07, "0 to 0.3 eV": 0.68, "0 to 1.5 eV": 0.75}, "shares_at_the_fermi_level_percent": {"V 3d": 49, "Ni 3d": 37, "Si 3p": 3, "the rest": 10}, "states_at_the_fermi_level_per_eV_per_atom_of_its_element": {"V 3d": 1.4, "Ni 3d": 0.71, "Si 3p": 0.19}}, "structure": {"cell": {"a": 4.692, "c": 11.091}, "sites": [["V", "6c", 0, 0, 0.3772], ["Ni", "9d", 0.5, 0, 0.5], ["Si", "3a", 0, 0, 0]], "relaxed_in": "r²SCAN", "starting_structure": "a calculated one from the Alexandria database"}, "ground_state": {"method": "r²SCAN", "program": "our DFT code", "energy_above_hull_meV_per_atom": 0, "magnetic_order": "antiferromagnetic"}, "notes_on_the_results": {"notes": ["Within 1.5 eV of the Fermi level the density of states, per eV and atom and averaged over about 0.1 eV, is highest (2.10) at −1.45 eV. Within 1.5 eV of the Fermi level it is lowest (0.56) at +0.25 eV."]}, "run_times": {"this_property": ["Our DFT code, r²SCAN single point with density of states (12 atoms, 9×9×9 k-mesh, 17×17×17 k-mesh for the density of states, spin-polarised): 44 s on 16 vCPUs (AMD EPYC)."]}}